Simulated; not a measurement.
{"formula": "Sr2InNbO6", "space_group": "P2_1/c", "property": "relaxed structure and ground state", "method": {"name": "PBE0", "program": "dft", "in_general": "The crystal is relaxed with density functional theory in a plane-wave PAW code, using PBE0, a hybrid functional with a quarter of exact exchange, with spin. DFT starts from a learned potential's guess (PET-MAD or PET-OMat) where that lies near the starting structure, and from the starting structure too where the guess goes far. A few collinear magnetic orders are tried wherever a moment survives, and the relaxation keeps the starting symmetry unless such an order lowers it. All this is at 0 K, for perfectly ordered crystals, without zero-point energy, spin–orbit coupling, a Hubbard U or long-range dispersion forces. Here r²SCAN relaxes each crystal first and searches its magnetic orders. PBE0 then relaxes it again on a coarser k-mesh, and its energy is corrected to the usual mesh by the change that r²SCAN shows between the two. In HSE06, where we tested it, that leaves an error of about 2 meV per atom in an insulator, and up to 20 in a metal. Where both functionals give a crystal no moments and a gap of over 0.15 eV, and r²SCAN shows that the coarser mesh displaces its structure, that is corrected in the same way."}, "structure": {"cell": {"a": 5.716, "b": 5.758, "c": 9.918, "beta": 125.27}, "sites": [["Sr", "4e", 0.2436, 0.0309, 0.7495], ["In", "2a", 0, 0, 0], ["Nb", "2d", 0.5, 0, 0.5], ["O", "4e", 0.1914, 0.2049, 0.465], ["O", "4e", 0.2591, 0.726, 0.4624], ["O", "4e", 0.33, 0.0169, 0.261]], "relaxed_in": "PBE0", "starting_structure": "a measured one from the Crystallography Open Database", "before_relaxation": {"space_group": "P2_1/c", "cell": {"a": 5.735, "b": 5.742, "c": 9.933, "beta": 125.26}, "sites": [["Sr", "4e", 0.2468, 0.0214, 0.7514], ["In", "2a", 0, 0, 0], ["Nb", "2d", 0.5, 0, 0.5], ["O", "4e", 0.1906, 0.2121, 0.4663], ["O", "4e", 0.2542, 0.7243, 0.4663], ["O", "4e", 0.328, 0.0134, 0.2606]]}}, "values": {"volume_Å3_per_atom": 13.33, "density_g_per_cm3": 5.97, "formation_energy_eV_per_atom": -2.724, "band_gap_eV": 6.11, "least_direct_gap_eV": 6.27, "magnetic_order": "none"}, "measured": ["Measured at an unlisted temperature: a = 5.735 Å, b = 5.742 Å, c = 9.933 Å and β = 125.26° (Journal of Solid State Chemistry 179, 551, 2006; COD 1528928). The relaxed volume is 0.2% smaller. In the measured cell, the relaxed fractional coordinates put every atom within 0.06 Å of its measured place."], "notes_on_the_results": {"notes": ["Relaxed Sr₂InNbO₆: space group P2_1/c, 20 atoms in the primitive cell, 13.33 Å³ per atom, 5.97 g/cm³", "Neighbours: Sr has 10 O at 2.51 to 3.23 Å [2 more O at 3.38 to 3.39 Å]. In has 6 O (4 at 2.15 and 2 at 2.16 Å) [InO₆ octahedron]. Nb has 6 O at 1.98 Å [NbO₆ octahedron]. O1 has 1 Nb at 1.98 Å, 1 In at 2.15 Å (Nb–O–In 158°) and 3 Sr (1 at 2.54, 1 at 2.78 and 1 at 2.84 Å). O2 has 1 Nb at 1.98 Å, 1 In at 2.16 Å (Nb–O–In 157°) and 3 Sr (1 at 2.54, 1 at 2.77 and 1 at 2.85 Å). O3 has 1 Nb at 1.98 Å, 1 In at 2.15 Å (Nb–O–In 157°) and 4 Sr (2 at 2.51 to 2.64 and 2 at 3.18 to 3.23 Å). The shortest Sr–In distance is 3.37 Å and Sr–Nb 3.38 Å.", "Formation energy: −2.724 eV per atom, from fcc Sr (space group Fm-3m), tetragonal In (space group I4/mmm), bcc Nb (space group Im-3m) and O₂ molecules.", "Magnetism: no moments.", "r²SCAN had relaxed the crystal to 13.43 Å³ per atom.", "Band gap (PBE0): 6.11 eV, indirect, from a point near k = (0.29, 0.27, −0.33) to Γ. The least direct gap is 6.27 eV, at the zone-boundary point k = (0.5, 0.5, −0.5). On this structure r²SCAN's gap is 4.28 eV, and its least direct gap is 4.44 eV. Here k is in the reciprocal axes of the conventional cell."]}, "run_times": {"this_calculation": ["r²SCAN single point, 2 runs (20 atoms): 5 s (12 k-points) and 13 s (36 k-points, spin-polarised) on 4 vCPUs (AMD EPYC).", "r²SCAN single point, 2 runs (20 atoms, 150 k-points): 11 to 30 s each on 16 vCPUs (Intel Xeon).", "r²SCAN relaxation (20 atoms, 36 k-points, 4 steps): 9 s on 16 vCPUs (Intel Xeon).", "PBE0 relaxation (20 atoms, 12 k-points, 4 steps): 33 s on 16 vCPUs (Intel Xeon).", "r²SCAN single point with band energies, 2 runs (20 atoms, 36 k-points): 14 s (bands at 97 k-points) and 14 s (bands at 45 k-points) on 16 vCPUs.", "r²SCAN single point with band energies (20 atoms, 36 k-points, bands at 15 k-points): 7 s on 4 vCPUs (AMD EPYC).", "PBE0 single point with band energies (20 atoms, 24 k-points, bands at 5 k-points): 24 s on 16 vCPUs (AMD EPYC).", "Together these used 38 vCPU-minutes."]}}